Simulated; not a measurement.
{"step": "SiCl2F2* → SiClF2* + Cl*", "face": "tetragonal WSi₂(112)", "about": "Part of a network of reactions for the thermal atomic layer deposition of WSi2 on itself. The slab was cut from the crystal at rev-vdW-DF2's lattice (a = 3.226, c = 7.858 Å), and is 8.4 Å thick, with its lowest 57% of atoms held and Si outermost. In rev-vdW-DF2 it had the lowest surface energy of 19 endings of 9 low-index faces that aren't polar, each in its smallest cell, at chemical potentials midway between those of the film's equilibria with its two neighbouring solids. In rev-vdW-DF2's tests of this slab with Cl, CO and an adatom, a finer k-mesh than the energies' moved an energy of adsorption by up to 0.005 eV (0.3%), a wider cell (where the site was the same) by 0.04 eV (2.4%), and more held layers by 0.09 eV (5.5%), where the percentages are of those energies' mean size. Its outer atoms shift off their symmetric places, in patterns that lie within 0.02 eV a cell of one another. The film is taken to be this form of the crystal, though it may grow in another, or be amorphous.", "method": "Plane-wave PAW DFT in our DFT code. rev-vdW-DF2 made the structures and vibrations, from starts that learned potentials proposed, and r²SCAN+rVV10, optB88-vdW and RPBE are single points on those structures. optB88-vdW is close kin to rev-vdW-DF2, so their agreement shows little, and RPBE has no dispersion, so it binds large fragments too weakly. A star marks what is adsorbed. Each fragment is alone in its cell on a clean face, where a film that grows is crowded and rough. Energies are electronic, with no zero-point energy unless they say so. The slab is W24Si60, with its lowest 48 atoms held, in a cell of 1.24 nm² by 27.5 Å, with a dipole correction. Its k-mesh is 2×2 shifted for structures and 3×3 for energies, which are extrapolated from a Gaussian smearing of 0.2 eV. Each energy had a search for lower electronic states. rev-vdW-DF2's also tested for a magnet, and the other methods have spin only where it found one. Wavenumbers are with the slab held still, so by the reduced mass the stretch of a bond to one of its atoms is too low, by up to about half where that atom is much the lighter. Reactants and products are each at their lowest found, and apart, from runs that aren't among those timed here. For a metal complex that any cycle doses, a whole silane, H2, O2, O3 and N2O, that is only among the forms in which it lands from the gas. Free molecules and solids were relaxed in rev-vdW-DF2 too, in cells and meshes of their own, and each method has one cutoff for them and the slab. Atoms count as bonded within 1.22 times the sum of their covalent radii plus 0.1 Å, and hollows of different stacking aren't told apart.", "search": "The learned potential PET-MAD began 18 scans and 40 guesses with the bonds half made, and refined the lowest, which it also tried at 24 other places. Another learned potential climbed from 32 copies of the lowest tops. DFT tried 2 of the lowest paths, and a lower one may exist. Moves between sites and conformers are taken to be faster than the step. One calculator jumped between all these structures, which is the likely cause of any warning on its trajectory's energy.", "known_errors": ["Against 15 barriers of small molecules on Ru, Rh, Ir and NiAl, derived from measurements (three are those of functionals that match molecular beams, one of them RPBE), the mean absolute error was 0.41 eV (46% of the mean size) in rev-vdW-DF2, 0.50 (55%) in r²SCAN+rVV10, 0.35 (39%) in optB88-vdW and 0.16 (18%) in RPBE. On average rev-vdW-DF2 put the 7 from the gas 0.56 eV (77%) too low, the 5 splittings on the surface 0.29 eV (31%) too low and the 3 recombinations 0.28 eV (22%) too high. In rev-vdW-DF2, 29 differences between them of over 0.2 eV (0.87 on average) were 58% off, and 86% had the right sign. So rev-vdW-DF2 missed our pass mark (0.2 eV and 25%, with differences under 50% off and 85% right in sign). RPBE met it. Trends between faces are barely tested. No measured case had a halogen, a precursor or a large ligand, or was on Mo or a silicide.", "A random 162 steps were searched again on PET-MAD alone, about three times as hard and from another seed. In rev-vdW-DF2 its top was over 0.1 eV lower (about 14% of a typical barrier) in 24, and that much higher in 11. Only 10 of the lower ones were converged saddles that lead to the products, and those were at most 0.5 eV lower.", "As a test of the program alone, VASP made r²SCAN+rVV10 single points on the same structures for 1099 steps of smaller fragments without spin. Its barriers differed from our DFT code's by a mean 0.004 eV (0.6% of their mean size), and by at most 0.03."], "outcome": "The top is a saddle that was converged on DFT's forces, with a negative curvature along its mode. DFT relaxations from its two sides gave the structures before and after it. Those could stop at 0.05 eV/Å, so either may be a shelf and no true minimum. The saddle's mode hardly changes the reacting Si–Cl distance, so it's mainly another motion, such as a turn, a slide or an approach to the slab.", "top_above_the_reactants_eV": {"rev-vdW-DF2": 0.39, "r²SCAN+rVV10": 0.47, "optB88-vdW": 0.38, "RPBE": 0.66, "range": "0.28 eV, 59% of their mean size (0.09 eV without RPBE)"}, "top_above_the_free_molecule_eV": {"rev-vdW-DF2": 0.06, "r²SCAN+rVV10": 0.13, "optB88-vdW": -0.04, "RPBE": 0.84, "range": "0.88 eV, 329% of their mean size (0.17 eV without RPBE)", "signs": "differ"}, "reaction_energy_eV": {"rev-vdW-DF2": -1.34, "r²SCAN+rVV10": -1.44, "optB88-vdW": -1.33, "RPBE": -1.29, "range": "0.15 eV, 11% of their mean size (0.11 eV without RPBE)", "signs": "agree"}, "rates": {"about": "By transition-state theory, at kT/h over the highest in free energy of the top and the two sides, with no tunnelling, diffusion or count of equivalent paths. Where two fragments meet, a constant is per site, and is to be multiplied by both coverages. The adsorbate's atoms vibrate harmonically on a rigid slab, with imaginary modes and those under 50 cm⁻¹ raised to that, which understates the entropy of what is loosely bound.", "°C": [200, 300, 400], "forward": {"rev-vdW-DF2_zero_point_change_to_the_top_eV": -0.03, "rev-vdW-DF2_prefactor_over_the_top_at_300_°C_per_s": "7.4e+11", "log10_rate_constant_per_s": {"rev-vdW-DF2": [8.1, 8.7, 9.2], "r²SCAN+rVV10": [7.1, 8.0, 8.6], "optB88-vdW": [8.1, 8.8, 9.3], "RPBE": [5.1, 6.3, 7.2], "range": [3.0, 2.5, 2.1], "range_without_RPBE": [1.0, 0.8, 0.7]}}, "backward": {"rev-vdW-DF2_zero_point_change_to_the_top_eV": -0.01, "rev-vdW-DF2_prefactor_over_the_top_at_300_°C_per_s": "1.5e+12", "log10_rate_constant_per_s": {"rev-vdW-DF2": [-6.1, -2.9, -0.6], "r²SCAN+rVV10": [-8.2, -4.6, -2.1], "optB88-vdW": [-5.9, -2.8, -0.5], "RPBE": [-8.5, -4.9, -2.3], "range": [2.6, 2.1, 1.8], "range_without_RPBE": [2.3, 1.8, 1.6]}}, "from_the_gas": {"about": "Of an ideal gas that is trapped at every collision, and then either leaves or takes this step, on 15 sites a nm².", "collisions_per_site_and_s_at_10_Pa": [6900.0, 6300.0, 5800.0], "log10_chance_per_collision": {"rev-vdW-DF2": [-5.1, -4.8, -4.6], "r²SCAN+rVV10": [-5.9, -5.5, -5.1], "optB88-vdW": [-4.0, -3.9, -3.8], "RPBE": [-13.5, -11.7, -10.5], "range": [9.5, 7.8, 6.7], "range_without_RPBE": [1.9, 1.6, 1.3]}}}, "in_rev-vdW-DF2": {"apart": {"SiCl2F2*": "no bond to the slab", "Cl*": "Cl to 1 Si", "SiClF2*": "Si to 1 Si"}, "along_the_path": {"before": {"eV_against_the_top_on_the_structures_mesh": -0.41, "parting_Si2–Cl5_Å": 2.02, "bonded": "no bond to the slab"}, "top": {"eV_against_the_top_on_the_structures_mesh": 0.0, "parting_Si2–Cl5_Å": 2.2, "bonded": "Si to 1 Si"}, "after": {"eV_against_the_top_on_the_structures_mesh": -0.9, "parting_Si2–Cl5_Å": 3.59, "bonded": "Si to 1 Si; Cl to 1 Si"}}, "at_the_top": {"bonds_to_the_slab_Å": {"Si2–Si(s)": [2.49]}, "own_bonds_Å": {"F1–Si2": 1.61, "Si2–F3": 1.61, "Si2–Cl4": 2.19, "Si2–Cl5": 2.2}, "bader_charge_e": -0.48, "bader_charges_e": {"F1": -0.85, "Si2": 2.64, "F3": -0.84, "Cl4": -0.71, "Cl5": -0.71}, "work_function_eV": {"clean": 4.63, "with_it": 5.88}, "largest_move_of_a_slab_atom_Å": 0.17, "wavenumbers_cm-1": "48i 19 26 36 93 99 162 188 229 272 318 368 418 793 848", "structure_Å": "F1 0.00 0.00 2.75; Si2 1.02 1.25 2.65; F3 1.28 1.58 4.21; Cl4 3.06 0.48 2.43; Cl5 -0.13 3.11 2.44; Si(s) 1.07 1.26 0.16"}}, "notes": ["SiCl2F2* is taken as it lands from the gas, with no full bond from its Si to the slab. A form with one may be much lower, and may be the one in which it lands on another face.", "In RPBE the reactant lies above the free molecule at this structure, so that method's rates here mean little."], "run_times": ["a search for a fragment's poses with the learned potential PET-MAD (89 atoms): 267 s on 16 vCPUs (AMD EPYC).", "a search for a step's saddles with the learned potential PET-MAD (89 atoms): 756 s on 16 vCPUs (Intel Xeon).", "rev-vdW-DF2 search for a saddle and its ends in our DFT code, with the learned potential PET-MAD choosing the steps, 2 runs (89 atoms): 613 to 892 s each on 16 vCPUs (AMD EPYC).", "rev-vdW-DF2 relaxation of a slab in our DFT code (84 atoms): 26 s on 16 vCPUs (AMD EPYC).", "rev-vdW-DF2 single point on a slab in our DFT code, with a search for lower electronic states, 3 runs (84 to 89 atoms): 15 to 347 s each on 16 vCPUs (AMD EPYC).", "r²SCAN+rVV10 single point on a slab in our DFT code, with a search for lower electronic states, 2 runs (84 to 89 atoms): 90 to 189 s each on 16 vCPUs (AMD EPYC).", "optB88-vdW single point on a slab in our DFT code, with a search for lower electronic states, 2 runs (84 to 89 atoms): 30 to 59 s each on 16 vCPUs (AMD EPYC).", "RPBE single point on a slab in our DFT code, with a search for lower electronic states, 2 runs (84 to 89 atoms): 39 to 43 s each on 16 vCPUs (AMD EPYC, Intel Xeon).", "searches for saddles and their ends with a learned potential, and not DFT (89 atoms): 25 s on one shared H100.", "rev-vdW-DF2 force constants of an adsorbate by finite differences in our DFT code (89 atoms): 535 s on 16 vCPUs (AMD EPYC)."]}